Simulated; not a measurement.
{"material": "amorphous SiO₂/largely crystalline HfO₂ with an oxide layer of 50% La and 50% Pm", "family": "dipole layers between amorphous silica and largely crystalline hafnia", "design": {"dopant": "La", "codopant": "Pm", "share": 50}, "added_cations_1e14_per_cm2": {"La": 3.63, "Pm": 3.63}, "method": "Learned potentials made this structure. NEP89 quenched the two films, and PET-MAD relaxed them, and then, with every mass set to 25 u, melted the middle of the stack at 5000 K, held it at 3200 K for 4.5 ps, cooled it to 1400 K in 9 ps and then to 100 K, and relaxed it. r²SCAN in our DFT code at 500 eV (PAW, Γ point, dipole correction) then relaxed it for up to 12 steps, towards 0.12 eV/Å. Atoms tagged 0 stayed where the potentials put them, and those tagged 2 moved as one body. The undoped stacks' and crystalline oxides' values were calculated beforehand in our DFT code, with the same PAW files. A threshold shift is the vacuum step of a blank, which is the same stack with a layer of HfO₂, less this stack's. The learned potential is poor for open 4f shells, so it melted La in place of Pm, and only the DFT relaxation tells the two apart. There Pm is trivalent, with its 4f electrons held in the core, so their levels are left out of the gap.", "check_against_measurements": "This method missed its check: for six elements, differences between mean shifts were 0.32 V off, where 0.25 was allowed and predicting no change gives 0.44. That supports a large change's direction, and not its size. The other quantities are unchecked. No measured shift was compared for Pm.", "limits": "There is no silicon channel, gate metal or fixed charge, and the layer was put at the interface by hand. The potentials have no explicit long-range electrostatics. PET-MAD's energies favour large dipoles more than r²SCAN's do, so it probably exaggerates differences between layers. The slab's free faces can set its gap. The melt's height is fixed by an assumed volume for each oxide, which the added thickness mostly repeats.", "note": "This is one small glass. Its step scatters from glass to glass by 0.6 to 1.2 V, depending on the layer, so only the mean of many is a prediction. A state's shares are as our DFT code divides it among the atoms, and another division would give other shares.", "caution": "Some of these results are doubtful; see the notes after them.", "zero_of_the_shifts": "The blank only adds HfO₂ to HfO₂, which should shift nothing, yet its vacuum step lies 0.26 ± 0.05 V from that of the stack with no layer, for an unknown cause. So the zero of these shifts is unsure by about that much, and those from the blank were mostly more negative than the measured ones.", "threshold_shift_of_all_cells_V": {"mean": -0.675, "standard_error": 0.064, "cells": 128, "mean_from_the_stack_with_no_layer": -0.411}, "r2SCAN": {"vacuum_step_hafnia_less_silica_eV": 0.167, "slab_gap_eV": 3.421, "highest_filled_state_shares": {"Si": 0.0, "O": 0.94, "Hf": 0.06, "Pm": 0.0, "La": 0.0}, "lowest_empty_state_shares": {"Si": 0.22, "O": 0.7, "Hf": 0.0, "Pm": 0.03, "La": 0.04}, "threshold_shift_V": -1.64, "largest_force_left_eV_per_angstrom": 0.45, "dopants": {"La": {"effective_coordination_number": 4.49, "oxygen_bond_angstrom": 2.348, "share_of_its_oxygens_on_Si": 0.56, "share_of_its_oxygens_on_Hf": 0.5}, "Pm": {"effective_coordination_number": 5.07, "oxygen_bond_angstrom": 2.336, "share_of_its_oxygens_on_Si": 0.38, "share_of_its_oxygens_on_Hf": 0.62}}, "Si_O_Si_bridges": 39, "oxygens_on_one_Si": 17, "O_O_bonds": 0}, "structure_from_the_learned_potentials": {"cell_angstrom": [10.5, 10.5, 30.0], "elements": "Si Si O O O O O Si O O Si O O O Si O O O Si O O Si Si O O O O Si O O O O Si O Si O Si O Si O O O O O Si O Si Si Si O O Si Si O O O O O O Si O O O O O Si O Si Si O Si O O O O Hf O Hf Hf Hf O O O O O O Hf Hf Hf O O O Hf Hf Hf O O O O O Hf O O O O Hf Hf O O Hf O Hf O O O Hf Hf O O O Hf Hf O O Hf O Hf Hf O Hf O Hf O O O O O O O O O O O O O O Pm O O O La La O Pm O O O Pm Pm O O O La La", "tags": "00011101010000001100100100011011000111101101111110000000010110110001011022212212211211211212211211212222111122221212121212111122212211111111222211111111111111111111", "positions_angstrom": [[7.484, 8.54, 6.459], [7.099, 0.85, 6.448], [1.597, 6.34, 6.117], [3.947, 7.913, 14.827], [3.583, 10.396, 16.289], [3.821, 7.545, 18.482], [4.735, 9.194, 9.126], [3.326, 8.778, 11.975], [6.748, 2.186, 5.581], [0.275, 1.354, 11.419], [2.865, 2.581, 6.584], [6.34, 3.605, 7.692], [8.898, 7.745, 6.506], [1.711, 3.65, 6.147], [1.023, 4.974, 6.758], [5.766, 0.5, 7.347], [3.073, 2.512, 16.926], [7.234, 9.796, 16.639], [5.43, 6.338, 6.222], [4.28, 2.982, 5.944], [4.339, 10.074, 11.816], [6.027, 9.98, 8.598], [9.657, 0.68, 8.278], [6.638, 4.159, 18.704], [5.428, 6.012, 7.838], [2.886, 7.628, 8.073], [1.308, 4.886, 8.36], [4.108, 1.268, 16.944], [1.464, 5.979, 10.907], [9.919, 5.189, 6.566], [6.262, 0.358, 9.974], [8.579, 6.009, 11.742], [6.574, 5.019, 8.474], [10.076, 2.051, 9.072], [5.82, 3.424, 6.151], [1.637, 3.267, 10.326], [5.166, 0.774, 11.136], [1.455, 6.026, 20.648], [10.358, 8.027, 17.229], [6.456, 7.503, 5.793], [4.039, 1.814, 10.518], [9.568, 3.846, 10.758], [7.07, 8.876, 8.007], [6.355, 7.098, 14.118], [7.414, 1.991, 12.712], [6.916, 4.626, 10.049], [8.132, 4.576, 11.191], [4.791, 6.941, 13.795], [9.577, 0.199, 11.258], [3.097, 2.569, 8.183], [2.08, 8.963, 5.987], [1.762, 10.338, 6.818], [2.645, 7.499, 6.469], [8.332, 1.097, 7.467], [2.472, 10.2, 8.262], [7.482, 9.965, 5.647], [10.321, 6.966, 8.517], [2.579, 8.662, 10.477], [4.007, 6.961, 5.78], [1.968, 4.993, 9.818], [2.134, 8.974, 13.013], [2.395, 1.121, 6.063], [9.483, 10.214, 9.619], [3.557, 4.508, 9.843], [0.201, 0.15, 7.147], [9.241, 6.435, 7.396], [7.943, 5.784, 8.087], [0.075, 2.639, 10.454], [3.154, 8.936, 8.995], [9.822, 9.365, 12.05], [3.247, 2.91, 9.718], [5.884, 4.93, 5.495], [5.617, 4.222, 22.489], [5.62, 7.723, 22.482], [8.145, 0.729, 22.683], [5.321, 7.716, 20.35], [8.142, 7.727, 22.68], [4.361, 0.722, 24.066], [5.476, 0.696, 20.374], [9.61, 4.225, 24.078], [2.891, 7.719, 22.673], [8.293, 4.513, 16.247], [1.444, 9.465, 20.803], [0.37, 0.735, 22.485], [7.686, 1.65, 14.253], [1.395, 1.006, 18.823], [4.362, 4.22, 24.072], [7.962, 2.654, 19.146], [7.967, 9.359, 18.884], [5.651, 2.474, 24.446], [0.968, 8.346, 16.048], [0.366, 4.223, 22.495], [9.611, 7.726, 24.067], [7.961, 5.745, 17.933], [0.066, 4.26, 20.395], [3.211, 2.468, 24.501], [6.285, 6.151, 16.863], [1.525, 2.534, 20.881], [0.402, 9.477, 24.429], [9.303, 6.911, 16.642], [1.779, 9.473, 22.962], [0.368, 7.721, 22.484], [2.895, 0.726, 22.676], [3.212, 9.47, 24.487], [9.248, 4.316, 18.739], [0.234, 0.669, 20.45], [5.383, 4.361, 20.384], [9.483, 5.83, 20.937], [8.461, 5.981, 24.5], [9.614, 0.726, 24.069], [5.621, 0.733, 22.487], [1.775, 2.473, 22.975], [9.699, 9.425, 17.667], [5.65, 9.474, 24.434], [4.259, 2.461, 20.564], [7.027, 5.975, 22.971], [2.754, 2.568, 19.2], [8.142, 4.226, 22.692], [0.468, 1.616, 15.304], [3.212, 5.975, 24.497], [10.283, 7.524, 20.432], [7.029, 9.477, 22.97], [9.434, 9.619, 20.316], [0.133, 5.092, 14.707], [2.682, 5.898, 18.92], [4.27, 9.531, 20.394], [4.359, 7.72, 24.061], [1.774, 5.97, 22.974], [8.463, 9.476, 24.498], [7.411, 1.151, 16.167], [0.401, 5.977, 24.446], [7.027, 2.476, 22.977], [6.331, 8.198, 18.682], [6.996, 0.792, 18.914], [6.773, 2.548, 20.837], [3.983, 4.27, 18.755], [0.83, 7.468, 18.526], [4.22, 0.944, 18.555], [6.792, 9.488, 20.835], [6.599, 6.007, 20.796], [8.463, 2.475, 24.505], [5.65, 5.974, 24.438], [0.403, 2.472, 24.448], [2.891, 4.222, 22.689], [8.716, 1.982, 17.334], [4.246, 7.464, 12.308], [4.733, 4.46, 16.434], [8.308, 1.111, 11.687], [5.528, 1.862, 16.365], [2.7, 5.613, 16.788], [1.552, 10.355, 14.873], [8.434, 5.865, 14.512], [4.104, 6.017, 20.484], [5.448, 8.289, 16.524], [7.628, 3.609, 12.439], [4.195, 5.463, 14.21], [1.392, 4.121, 18.789], [0.068, 3.466, 16.482], [10.224, 7.486, 10.683], [5.891, 1.611, 12.299], [8.694, 7.384, 19.085], [9.516, 2.342, 20.369], [2.586, 9.449, 18.765], [1.954, 6.472, 14.794]]}, "structure_after_r2SCAN": {"cell_angstrom": [10.5, 10.5, 30.0], "elements": "Si Si O O O O O Si O O Si O O O Si O O O Si O O Si Si O O O O Si O O O O Si O Si O Si O Si O O O O O Si O Si Si Si O O Si Si O O O O O O Si O O O O O Si O Si Si O Si O O O O Hf O Hf Hf Hf O O O O O O Hf Hf Hf O O O Hf Hf Hf O O O O O Hf O O O O Hf Hf O O Hf O Hf O O O Hf Hf O O O Hf Hf O O Hf O Hf Hf O Hf O Hf O O O O O O O O O O O O O O Pm O O O La La O Pm O O O Pm Pm O O O La La", "tags": "00011101010000001100100100011011000111101101111110000000010110110001011022212212211211211212211211212222111122221212121212111122212211111111222211111111111111111111", "positions_angstrom": [[7.484, 8.54, 6.459], [7.099, 0.85, 6.448], [1.597, 6.34, 6.117], [4.405, 8.27, 14.286], [3.362, 11.103, 15.845], [3.694, 8.382, 18.213], [4.735, 9.194, 9.126], [3.252, 8.856, 11.892], [6.748, 2.186, 5.581], [0.268, 1.285, 11.406], [2.865, 2.581, 6.584], [6.34, 3.605, 7.692], [8.898, 7.745, 6.506], [1.711, 3.65, 6.147], [1.023, 4.974, 6.758], [5.766, 0.5, 7.347], [2.929, 3.285, 16.475], [6.836, 10.284, 16.446], [5.43, 6.338, 6.222], [4.28, 2.982, 5.944], [4.334, 10.087, 11.735], [6.027, 9.98, 8.598], [9.657, 0.68, 8.278], [6.425, 4.934, 18.205], [5.428, 6.012, 7.838], [2.886, 7.628, 8.073], [1.308, 4.886, 8.36], [3.907, 1.992, 16.475], [1.41, 6.012, 10.889], [9.919, 5.189, 6.566], [6.263, 0.383, 9.945], [8.698, 6.081, 11.505], [6.574, 5.019, 8.474], [10.076, 2.051, 9.072], [5.82, 3.424, 6.151], [1.617, 3.255, 10.334], [5.162, 0.804, 11.104], [1.31, 6.795, 20.203], [10.208, 8.782, 16.796], [6.456, 7.503, 5.793], [4.02, 1.827, 10.495], [9.58, 3.824, 10.746], [7.07, 8.876, 8.007], [6.423, 6.833, 13.088], [7.4, 2.08, 12.634], [6.908, 4.636, 10.027], [8.164, 4.622, 11.125], [4.868, 7.006, 13.341], [9.507, 0.175, 11.226], [3.097, 2.569, 8.183], [2.08, 8.963, 5.987], [1.762, 10.338, 6.818], [2.645, 7.499, 6.469], [8.332, 1.097, 7.467], [2.472, 10.2, 8.262], [7.482, 9.965, 5.647], [10.321, 6.966, 8.517], [2.442, 8.779, 10.422], [4.007, 6.961, 5.78], [1.93, 5.005, 9.834], [2.086, 9.12, 12.941], [2.395, 1.121, 6.063], [9.461, 10.194, 9.591], [3.516, 4.526, 9.849], [0.201, 0.15, 7.147], [9.241, 6.435, 7.396], [7.943, 5.784, 8.087], [0.065, 2.61, 10.474], [3.154, 8.936, 8.995], [9.694, 9.33, 12.02], [3.225, 2.928, 9.717], [5.884, 4.93, 5.495], [5.452, 5.002, 22.043], [5.454, 8.503, 22.036], [7.98, 1.509, 22.237], [5.12, 8.453, 19.936], [7.977, 8.507, 22.234], [4.195, 1.502, 23.62], [5.29, 1.48, 19.902], [9.445, 5.005, 23.632], [2.725, 8.499, 22.227], [8.199, 5.196, 15.901], [1.26, 10.252, 20.367], [0.205, 1.515, 22.038], [7.677, 1.751, 14.161], [1.172, 1.803, 18.377], [4.197, 5.0, 23.625], [7.81, 3.463, 18.703], [7.746, 9.965, 18.474], [5.485, 3.254, 24.0], [0.835, 9.046, 15.625], [0.201, 5.003, 22.049], [9.446, 8.506, 23.621], [7.764, 6.568, 17.52], [-0.096, 5.065, 19.951], [3.046, 3.248, 24.054], [6.205, 6.877, 16.208], [1.366, 3.347, 20.424], [0.237, 10.257, 23.983], [9.152, 7.647, 16.262], [1.614, 10.253, 22.516], [0.203, 8.501, 22.038], [2.729, 1.506, 22.229], [3.047, 10.25, 24.041], [9.04, 5.132, 18.36], [0.023, 1.459, 20.009], [5.234, 5.105, 19.963], [9.363, 6.631, 20.543], [8.296, 6.761, 24.053], [9.449, 1.506, 23.623], [5.456, 1.513, 22.041], [1.61, 3.253, 22.528], [9.463, 10.173, 17.147], [5.485, 10.254, 23.987], [4.085, 3.19, 20.124], [6.862, 6.755, 22.525], [2.575, 3.334, 18.752], [7.977, 5.006, 22.246], [0.312, 2.322, 14.907], [3.047, 6.755, 24.051], [10.183, 8.309, 20.006], [6.864, 10.257, 22.524], [9.264, 10.403, 19.818], [0.174, 5.709, 14.508], [2.574, 6.658, 18.509], [4.126, 10.326, 19.948], [4.194, 8.5, 23.615], [1.609, 6.75, 22.528], [8.298, 10.256, 24.052], [7.206, 1.65, 16.084], [0.236, 6.757, 23.999], [6.861, 3.256, 22.53], [6.284, 8.52, 18.298], [6.789, 1.575, 18.385], [6.607, 3.326, 20.374], [3.818, 5.005, 18.374], [0.706, 8.271, 18.089], [3.999, 1.695, 18.1], [6.627, 10.225, 20.318], [6.442, 6.731, 20.39], [8.298, 3.255, 24.059], [5.485, 6.754, 23.992], [0.237, 3.252, 24.002], [2.726, 5.002, 22.243], [8.604, 2.688, 16.984], [3.999, 7.413, 11.957], [4.728, 5.082, 16.152], [8.29, 1.162, 11.618], [5.369, 2.539, 15.947], [2.939, 6.566, 16.455], [1.26, 11.061, 14.426], [8.422, 6.54, 14.191], [3.941, 6.749, 20.095], [5.061, 8.809, 16.319], [7.613, 3.678, 12.344], [4.113, 5.708, 14.008], [1.22, 4.915, 18.271], [-0.17, 4.125, 16.156], [10.259, 7.516, 10.628], [5.878, 1.661, 12.246], [8.636, 8.134, 18.672], [9.343, 3.135, 19.94], [2.371, 10.258, 18.342], [1.982, 7.048, 14.451]]}, "notes_on_the_results": {"known_limit": "Where our DFT code holds a lanthanide's 4f shell in the core, it uses pslibrary's PAW files with an added f projector. That projector was set by agreement with VASP, so a repeat in VASP isn't wholly independent. "}, "run_times": ["melt and quench of 2 cells with the learned potential PET-MAD, 64 runs (164 atoms): 2,078 to 4,706 s each on 4 vCPUs (AMD EPYC, Intel Xeon).", "r²SCAN relaxation in our DFT code, 128 runs (164 atoms): 149 to 1,070 s each on 16 vCPUs (AMD EPYC, Intel Xeon).", "HSE06 single point in our DFT code, 4 runs (164 atoms): 526 to 915 s each on 16 vCPUs (AMD EPYC, Intel Xeon)."]}